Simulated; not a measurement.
{"formula": "Rb3HIBr", "space_group": "C2/m", "property": "effective masses", "method": {"name": "r²SCAN+rVV10 without spin–orbit coupling or phonons, as the bare bands' conductivity masses, averaged over each edge's carriers at 300 K", "program": "The DFT code and BoltzTraP2 26.3.1", "known_error": "In our tests against HSE06 with spin–orbit coupling, r²SCAN's mean masses were 8% off for the electrons of 12 semiconductors and 13% off for the holes of nine, which were mostly too light."}, "notes": ["A carrier's mass is the harmonic mean over directions.", "The distance to the next band is the least at one k-point, among the states within 0.1 eV of the edge.", "Values are capped at 50 mₑ. A heavier mass is only rough, and the interpolation's noise can make it far too light.", "Coordinates of k are in the reciprocal axes of the conventional cell.", "The remaining notes are on the crystal's structure and ground state.", "The gap in r²SCAN+rVV10 is typically 20 to 30% too narrow, by our tests."], "structure": {"cell": {"a": 18.903, "b": 5.531, "c": 9.243, "beta": 104.15}, "sites": [["Rb", "4i", 0.0013, 0, 0.2683], ["Rb", "4i", 0.3427, 0, 0.6587], ["Rb", "4i", 0.3499, 0, 0.1906], ["H", "4i", 0.4965, 0, 0.7279], ["I", "4i", 0.1518, 0, 0.075], ["Br", "4i", 0.1537, 0, 0.5758]], "relaxed_in": "r²SCAN+rVV10", "starting_structure": "a calculated one from the Alexandria database"}, "values": {"electron_mass_mₑ": 0.67, "electron_masses_by_direction_mₑ": {"along b": 0.43, "along c": 0.47, "normal to the bc plane": 16}, "electron_density_of_states_mass_mₑ": 1.3, "effective_density_of_conduction_states_at_300_K_per_cm3": 3.8e+19, "conduction_bottom_at": "near k = (0.44, 0, 0)", "distance_to_the_next_conduction_band_eV": 0.48, "hole_mass_mₑ": 2.0, "hole_masses_by_direction_mₑ": {"along b": 0.79, "along c": 4.3, "normal to the bc plane": "over 50"}, "hole_density_of_states_mass_mₑ": 3.8, "effective_density_of_valence_states_at_300_K_per_cm3": 1.9e+20, "valence_top_at": "zone-boundary point k = (0.5, 0.5, 0)", "distance_to_the_next_valence_band_eV": 0.13}, "ground_state": {"method": "r²SCAN+rVV10", "program": "dft", "energy_above_hull_meV_per_atom": 51, "magnetic_order": "none"}, "notes_on_the_results": {"notes": ["Holes, whose edge lies at the zone-boundary point k = (0.5, 0.5, 0): 0.79 mₑ along b, 4.29 along c and 550 normal to the bc plane, with a harmonic mean of 2.01. Their density-of-states mass, with all bands and valleys, is 3.85 mₑ. At the edge's own wavevector, the next band lies 0.27 eV lower. Among the states within 0.1 eV of the edge, that vertical distance falls to about 0.13 eV."]}, "run_times": {"this_property": ["r²SCAN+rVV10 single point with band energies, 5 runs (12 atoms, 25 k-points): from 12 s to 83 s (both of those: bands at 320 k-points) on 16 vCPUs, summing to 2.9 min.", "BoltzTraP2, band interpolation and Boltzmann transport (12 atoms, 3 bands, 482 irreducible k-points): 3 s on 4 vCPUs (Intel Xeon).", "Together these used 46 vCPU-minutes."]}}